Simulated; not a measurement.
{"formula": "Cd4TeS3", "space_group": "R3m", "property": "Seebeck coefficient against doping and temperature", "of": {"carriers": "holes"}, "method": {"name": "Boltzmann equation at a constant relaxation time, on r²SCAN's bands with spin–orbit coupling and without rVV10", "program": "The DFT code and BoltzTraP2 26.3.1", "known_error": "In our tests on six undoped semimetals at 300 K, it had the wrong sign in four, and missed the measured coefficients by 9 to 177 μV/K. In later tests with the DFT code on ScAs and WSi₂, whose bands overlap by over 1 eV, it had the right signs, and missed their small coefficients by up to 7 μV/K. In our tests on 18 doped crystals with gaps under 1 eV in r²SCAN, it missed 76 measured coefficients by 24 μV/K in the median, and nine in ten by under 100. Our checks add no k-points between the lines that a note describes, so a value can occasionally be off by several times what they show, above all where many bands cross near an edge, as in a supercell."}, "notes": ["The undoped values hang on the gap, and the coefficient above all on the assumption that electrons and holes have the same relaxation time.", "Each mass is that of one parabolic band with as many holes and the same conductivity or Seebeck coefficient. Those are of the holes alone, and count the undoped crystal's own among them.", "While one sign of carrier conducts, the coefficient depends on how the relaxation time changes with energy, and not on its length. The second set of values has scattering in proportion to the density of states, which in doped crystals missed measurements by more, nearly always falling short, and sometimes had the wrong sign.", "Doping only moves the Fermi level in the static crystal's bands, which is crude at 10²¹ per cm³. Phonon drag and polarons are left out, and whether the crystal can be so doped or so heated isn't calculated.", "The remaining notes are on the crystal's structure and ground state.", "With spin–orbit coupling a gap in r²SCAN+rVV10 is usually too narrow, so it needn't be nearer the real one than the gap without."], "caution": "Some of these results are doubtful; see the notes after them.", "structure": {"cell": {"a": 4.249, "c": 41.767}, "sites": [["Cd", "3a", 0, 0, 0], ["Cd", "3a", 0, 0, 0.2364], ["Cd", "3a", 0, 0, 0.4906], ["Cd", "3a", 0, 0, 0.745], ["Te", "3a", 0, 0, 0.3038], ["S", "3a", 0, 0, 0.0603], ["S", "3a", 0, 0, 0.5514], ["S", "3a", 0, 0, 0.8058]], "relaxed_in": "r²SCAN+rVV10", "starting_structure": "a calculated one from the Alexandria database"}, "values": {"net_doping_per_cm3": [1e+18, 1e+19, 1e+20, 1e+21], "seebeck_coefficient_microvolt_per_K": {"300 K": [18, 159, 47, null], "600 K": [-32, 56, 89, null], "900 K": [-51, -9, 109, null]}, "seebeck_coefficient_with_scattering_by_density_of_states_microvolt_per_K": {"300 K": [-89, -36, 24, null], "600 K": [-87, -83, 27, null], "900 K": [-87, -88, -11, null]}, "seebeck_coefficient_by_axis_microvolt_per_K": {"a": {"300 K": [60, 169, 48, null], "600 K": [12, 97, 91, null], "900 K": [-8, 37, 116, null]}, "c": {"300 K": [-202, -190, -16, null], "600 K": [-195, -228, -162, null], "900 K": [-193, -212, -298, null]}}, "conductivity_over_relaxation_time_1e18_per_ohm_m_s": {"300 K": [0.48, 0.9, 5.6, null], "600 K": [1.4, 1.4, 5.1, null], "900 K": [2.6, 2.4, 4.8, null]}, "conductivity_over_relaxation_time_by_axis_1e18_per_ohm_m_s": {"a": {"300 K": [0.6, 1.3, 8.3, null], "600 K": [1.7, 1.9, 7.6, null], "900 K": [3.0, 3.0, 7.0, null]}, "c": {"300 K": [0.23, 0.077, 0.073, null], "600 K": [0.91, 0.54, 0.09, null], "900 K": [1.8, 1.4, 0.26, null]}}, "undoped_seebeck_coefficient_microvolt_per_K": {"300 K": -25, "600 K": -42, "900 K": -55}, "undoped_seebeck_coefficient_with_scattering_by_density_of_states_microvolt_per_K": {"300 K": -85, "600 K": -86, "900 K": -86}, "undoped_seebeck_coefficient_by_axis_microvolt_per_K": {"a": {"300 K": 15, "600 K": 0, "900 K": -14}, "c": {"300 K": -190, "600 K": -191, "900 K": -191}}, "undoped_conductivity_over_relaxation_time_1e18_per_ohm_m_s": {"300 K": 0.49, "600 K": 1.4, "900 K": 2.6}, "undoped_conductivity_over_relaxation_time_by_axis_1e18_per_ohm_m_s": {"a": {"300 K": 0.6, "600 K": 1.7, "900 K": 3.0}, "c": {"300 K": 0.29, "600 K": 0.97, "900 K": 1.8}}, "undoped_carriers_of_each_sign_per_cm3": {"300 K": 1.7e+18, "600 K": 6.4e+18, "900 K": 1.3e+19}, "fermi_level_below_the_valence_band_top_eV": {"300 K": [-0.04, 0.0, 0.13, null], "600 K": [-0.08, -0.04, 0.12, null], "900 K": [-0.1, -0.07, 0.09, null]}, "conductivity_mass_in_electron_masses": {"300 K": [0.34, 0.35, 0.51, null], "600 K": [0.43, 0.44, 0.56, null], "900 K": [0.52, 0.53, 0.63, null]}, "seebeck_mass_in_electron_masses": {"300 K": [0.47, 0.46, 0.34, null], "600 K": [0.41, 0.4, 0.36, null], "900 K": [0.39, 0.39, 0.37, null]}, "highest_power_factor_over_relaxation_time_1e10_W_per_m_K2_s": {"300 K": 2.9, "600 K": 4.5, "900 K": 7.8}, "doping_at_that_power_factor_per_cm3": {"300 K": 2e+19, "600 K": 6e+19, "900 K": 8e+20}, "seebeck_coefficient_at_that_power_factor_microvolt_per_K": {"300 K": 130, "600 K": 113, "900 K": 64}, "with_a_coefficient_of_at_least_100_microvolt_per_K": {"highest_power_factor_over_relaxation_time_1e10_W_per_m_K2_s": {"900 K": 5.9}, "doping_at_that_power_factor_per_cm3": {"900 K": 1e+20}, "seebeck_coefficient_at_that_power_factor_microvolt_per_K": {"900 K": 100}}, "gap_of_these_bands_eV": 0.02}, "ground_state": {"method": "r²SCAN+rVV10", "program": "dft", "energy_above_hull_meV_per_atom": 39, "magnetic_order": "none"}, "notes_on_the_results": {"notes": ["The undoped crystal's own electrons and holes change the coefficient by 10 μV/K or more up to 10¹⁹ per cm³ at 300 K, up to 10¹⁹ at 600 K and up to 10²⁰ at 900 K, and the second set's often at heavier doping and lower temperature too. Those values, of which some even have their sign reversed, hang on the gap, and on giving electrons and holes the same relaxation time. r²SCAN usually makes a gap too narrow. HSE06 gives these bands a gap of 0.37 eV.", "The bands have a gap of 0.02 eV, against a gap of 0.26 eV without spin–orbit coupling. A narrow gap or an overlap can change much with the method, and these results with it.", "The sums count the calculated bands' states within 1.2 eV of the band edges, with BoltzTraP2's limit on the Fermi function's argument (fd._FD_XMAX) set to 60. For the second set, our script finds the mean squared velocity at each energy in bins of 0.005 meV, on up to eight randomly shifted k-meshes.", "BoltzTraP2 interpolated the bands from 312 k-points that symmetry leaves distinct, and misses further points near the edges by about 1 meV. The crystal's lattice planes lie up to 13.9 Å apart, so each k-point near a band edge was put on a line of 16 across the zone, at right angles to those planes. As a check, the sums were repeated with lines of half as many, and with a Fourier series that is smoother from one line to the next, and on a coarser mesh of the interpolated bands, each time with other random shifts. That changes the given tables of Seebeck coefficients and conductivities by 2% or less, with a coefficient's size taken as at least 86 μV/K and at most 500.", "A null Seebeck coefficient at one doping is where the Fermi level would lie over 0.5 eV beyond the gap, which wasn't calculated.", "The values without an axis are for grains of all orientations side by side. It can conduct under 5% as well along c as it does at best, so the coefficient there is of little use, and a few carriers of the other sign can set it.", "The highest power factor is sought among the dopings of 10¹⁷ to 10²¹ per cm³ that give the coefficient the carriers' own sign, and leave the Fermi level within 0.5 eV of the gap. At 900 K it is still rising at one of those limits. At 900 K its coefficient is under 100 μV/K in size, so the carriers' own conduction of heat would leave a poor thermoelectric.", "The remaining notes are on the crystal's structure and ground state.", "In r²SCAN+rVV10, a gap as narrow as this crystal's is often half the real one, or less."]}, "run_times": {"this_property": ["r²SCAN single point, 2 runs (8 atoms): 4 s (49 k-points) and 18 s (196 k-points) on 4 vCPUs (Intel Xeon).", "r²SCAN single point with band energies, 2 runs (8 atoms, 121 k-points): 5 s (bands at 3 k-points) and 46 s (bands at 88 k-points) on 4 vCPUs.", "r²SCAN+SOC single point with band energies, 4 runs (8 atoms, 100 k-points): from 11 s (bands at 3 k-points) to 20 s (bands at 36 k-points) on 16 vCPUs (AMD EPYC), summing to 59 s.", "r²SCAN+SOC single point with band energies, 2 runs (8 atoms, 100 k-points, bands at 126 k-points): 3.4 to 5.2 min each on 4 vCPUs (Intel Xeon).", "BoltzTraP2, band interpolation and Boltzmann transport, 4 runs (8 atoms, 8 bands): from 16 s to 35 s (both of those: 312 irreducible k-points) on 4 vCPUs (AMD EPYC), summing to 88 s.", "Together these used 61 vCPU-minutes."]}}